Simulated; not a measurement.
{"material": "amorphous SiO₂/largely crystalline HfO₂ with an oxide layer of 75% Po and 25% La", "family": "dipole layers between amorphous silica and largely crystalline hafnia", "design": {"dopant": "La", "codopant": "Po", "share": 75}, "added_cations_1e14_per_cm2": {"La": 1.81, "Po": 5.44}, "method": "Learned potentials made this structure. NEP89 quenched the two films, and PET-MAD relaxed them, and then, with every mass set to 25 u, melted the middle of the stack at 5000 K, held it at 3200 K for 4.5 ps, cooled it to 1400 K in 9 ps and then to 100 K, and relaxed it. r²SCAN at 500 eV (PAW, Γ point, dipole correction) then relaxed it for up to 12 steps, towards 0.12 eV/Å. Atoms tagged 0 stayed where the potentials put them, and those tagged 2 moved as one body. The undoped stacks' and crystalline oxides' values were calculated beforehand in the DFT code, with the same PAW files. A threshold shift is the vacuum step of a blank, which is the same stack with a layer of HfO₂, less this stack's.", "check_against_measurements": "This method missed its check: for six elements, differences between mean shifts were 0.32 V off, where 0.25 was allowed and predicting no change gives 0.44. That supports a large change's direction, and not its size. The other quantities are unchecked. No measured shift was compared for Po.", "limits": "There is no silicon channel, gate metal or fixed charge, and the layer was put at the interface by hand. The potentials have no explicit long-range electrostatics. PET-MAD's energies favour large dipoles more than r²SCAN's do, so it probably exaggerates differences between layers. The slab's free faces can set its gap. The melt's height is fixed by an assumed volume for each oxide, which the added thickness mostly repeats.", "note": "This is one small glass. Its step scatters from glass to glass by 0.6 to 1.2 V, depending on the layer, so only the mean of many is a prediction. A state's shares are as the DFT code divides it among the atoms, and another division would give other shares.", "zero_of_the_shifts": "The blank only adds HfO₂ to HfO₂, which should shift nothing, yet its vacuum step lies 0.26 ± 0.05 V from that of the stack with no layer, for an unknown cause. So the zero of these shifts is unsure by about that much, and those from the blank were mostly more negative than the measured ones.", "threshold_shift_of_all_cells_V": {"mean": -0.697, "standard_error": 0.066, "cells": 127, "mean_from_the_stack_with_no_layer": -0.438}, "r2SCAN": {"vacuum_step_hafnia_less_silica_eV": -1.471, "slab_gap_eV": 3.215, "highest_filled_state_shares": {"Si": 0.0, "O": 0.95, "Hf": 0.05, "Po": 0.0, "La": 0.0}, "lowest_empty_state_shares": {"Si": 0.0, "O": 0.44, "Hf": 0.16, "Po": 0.37, "La": 0.03}, "threshold_shift_V": -0.612, "largest_force_left_eV_per_angstrom": 0.975, "dopants": {"La": {"effective_coordination_number": 4.91, "oxygen_bond_angstrom": 2.415, "share_of_its_oxygens_on_Si": 0.36, "share_of_its_oxygens_on_Hf": 0.55}, "Po": {"effective_coordination_number": 4.19, "oxygen_bond_angstrom": 2.124, "share_of_its_oxygens_on_Si": 0.36, "share_of_its_oxygens_on_Hf": 0.5}}, "Si_O_Si_bridges": 40, "oxygens_on_one_Si": 16, "O_O_bonds": 0}, "structure_from_the_learned_potentials": {"cell_angstrom": [10.5, 10.5, 30.0], "elements": "Si Si Si O O Si O Si O O O O O Si O Si O Si O O O Si O O Si O O O O O Si Si Si O Si Si O Si O O O O Si O Si O O O O O Si Si O O O Si Si O O O Si O O Si O O O O O O O O Hf O O O Hf O O O O O O O O O O O Hf Hf O O O O Hf O Hf Hf Hf Hf Hf O O O O Hf O Hf O Hf Hf O O O O Hf O O Hf O Hf Hf Hf O O Hf Hf O Hf Hf O O O O Hf O O O O O O O O O Po O O O Po Po O La Po O O O O Po O O O O O La O O Po", "tags": "10000010011110101010001000001111110011000001101000111111111011110110100012221221221222211111122111212121121212221121112221122111221221211122122111111111111111111111111", "positions_angstrom": [[4.565, 6.598, 12.016], [4.351, 6.326, 9.037], [2.448, 8.462, 8.188], [2.838, 4.144, 6.348], [7.627, 9.33, 5.49], [5.653, 1.527, 7.938], [5.172, 0.74, 9.211], [7.677, 0.293, 6.185], [6.146, 0.677, 6.618], [10.391, 2.058, 12.147], [3.813, 7.906, 12.678], [3.921, 6.222, 10.603], [4.064, 7.041, 15.227], [7.079, 5.138, 6.29], [3.789, 10.44, 13.45], [1.261, 4.443, 6.598], [1.373, 3.16, 10.516], [0.442, 7.311, 6.539], [9.233, 4.618, 17.204], [1.574, 8.473, 6.805], [0.241, 3.421, 5.797], [9.214, 2.897, 6.113], [7.01, 4.194, 11.007], [8.537, 1.519, 5.454], [8.112, 7.9, 6.12], [5.745, 7.101, 8.879], [7.882, 7.853, 7.741], [10.353, 6.924, 7.99], [9.48, 4.156, 10.21], [9.156, 10.166, 12.13], [0.276, 7.29, 9.572], [0.025, 9.333, 11.685], [8.36, 5.098, 10.914], [0.764, 5.898, 10.286], [7.291, 6.694, 8.73], [4.309, 4.074, 7.027], [4.498, 9.66, 11.011], [4.633, 9.351, 12.579], [3.362, 9.729, 8.536], [4.557, 2.524, 7.339], [8.149, 4.062, 5.729], [8.451, 0.153, 7.603], [8.473, 1.536, 8.471], [9.914, 8.263, 10.569], [3.861, 0.095, 9.842], [7.405, 5.312, 7.882], [1.541, 8.288, 9.486], [3.285, 7.091, 8.102], [7.002, 2.208, 8.541], [9.685, 7.836, 5.686], [5.02, 5.888, 14.716], [8.188, 4.115, 18.417], [8.167, 6.449, 10.024], [4.475, 5.442, 13.166], [7.703, 1.756, 12.299], [9.068, 1.224, 11.607], [3.732, 1.598, 13.48], [9.006, 1.251, 9.98], [7.424, 8.029, 19.895], [4.376, 4.826, 8.461], [1.537, 1.663, 11.32], [6.138, 6.945, 11.75], [8.948, 3.812, 14.06], [0.555, 4.339, 9.776], [0.984, 4.418, 8.218], [2.912, 1.241, 10.424], [0.967, 0.072, 11.163], [9.368, 2.627, 7.711], [3.856, 2.03, 15.031], [7.318, 6.586, 5.556], [1.026, 5.926, 5.96], [5.529, 4.662, 6.101], [0.935, 9.841, 20.445], [3.774, 6.329, 22.723], [6.261, 1.083, 24.483], [3.774, 9.829, 22.725], [9.028, 0.994, 18.97], [6.304, 6.33, 22.526], [1.056, 6.325, 22.547], [2.986, 3.183, 20.052], [6.26, 4.581, 24.48], [3.462, 1.076, 24.543], [0.309, 10.344, 18.514], [8.701, 8.077, 24.546], [1.016, 4.576, 24.503], [6.261, 8.086, 24.476], [9.03, 2.822, 22.731], [9.193, 1.382, 16.829], [6.311, 9.704, 20.371], [8.651, 3.046, 15.908], [1.369, 9.8, 15.658], [10.256, 8.101, 20.824], [0.217, 4.615, 20.842], [6.303, 9.836, 22.522], [2.313, 6.326, 24.126], [2.816, 6.007, 19.872], [3.778, 7.766, 19.218], [5.366, 2.662, 16.265], [10.148, 1.074, 23.026], [0.943, 4.712, 17.134], [7.554, 9.828, 24.111], [2.214, 8.375, 20.273], [1.058, 9.828, 22.545], [4.769, 2.838, 18.227], [5.18, 4.728, 20.824], [2.312, 2.825, 24.126], [4.849, 9.644, 18.797], [10.145, 4.574, 23.029], [2.83, 4.797, 17.439], [7.554, 6.327, 24.113], [2.313, 9.827, 24.127], [9.03, 9.825, 22.729], [5.061, 7.98, 20.908], [8.18, 9.823, 17.951], [6.305, 2.826, 22.523], [1.032, 2.803, 20.346], [5.87, 0.687, 16.735], [10.256, 1.138, 20.771], [7.553, 2.824, 24.112], [3.461, 8.076, 24.542], [4.892, 4.579, 23.007], [4.058, 4.599, 19.03], [6.39, 6.318, 20.433], [1.058, 2.821, 22.544], [3.776, 2.828, 22.727], [0.96, 6.47, 20.367], [3.887, 1.395, 19.404], [6.985, 2.361, 15.008], [4.891, 8.08, 23.005], [4.893, 1.079, 23.006], [5.203, 6.336, 18.756], [1.017, 8.078, 24.503], [8.7, 4.574, 24.544], [7.14, 3.459, 17.34], [10.146, 8.077, 23.028], [5.051, 0.842, 20.856], [2.213, 0.876, 20.349], [8.858, 8.223, 15.776], [1.017, 1.078, 24.503], [8.703, 1.073, 24.545], [2.291, 2.034, 12.816], [9.031, 6.326, 22.734], [3.46, 4.578, 24.541], [6.618, 6.334, 14.472], [0.416, 4.037, 13.709], [0.393, 6.29, 18.412], [0.421, 3.102, 15.553], [3.099, 8.173, 17.443], [7.552, 7.516, 13.113], [1.195, 0.869, 16.831], [8.769, 2.947, 19.321], [1.884, 7.803, 14.639], [4.463, 9.548, 16.583], [0.683, 8.484, 12.872], [4.967, 2.193, 12.584], [0.814, 3.009, 18.354], [0.864, 5.586, 15.156], [7.731, 9.962, 15.976], [7.81, 5.428, 19.253], [7.725, 0.477, 20.249], [3.094, 0.632, 17.635], [6.297, 8.538, 16.501], [6.098, 9.182, 13.257], [8.74, 7.459, 17.984], [5.147, 4.525, 15.545], [8.731, 5.746, 12.366], [6.647, 3.35, 12.908]]}, "structure_after_r2SCAN": {"cell_angstrom": [10.5, 10.5, 30.0], "elements": "Si Si Si O O Si O Si O O O O O Si O Si O Si O O O Si O O Si O O O O O Si Si Si O Si Si O Si O O O O Si O Si O O O O O Si Si O O O Si Si O O O Si O O Si O O O O O O O O Hf O O O Hf O O O O O O O O O O O Hf Hf O O O O Hf O Hf Hf Hf Hf Hf O O O O Hf O Hf O Hf Hf O O O O Hf O O Hf O Hf Hf Hf O O Hf Hf O Hf Hf O O O O Hf O O O O O O O O O Po O O O Po Po O La Po O O O O Po O O O O O La O O Po", "tags": "10000010011110101010001000001111110011000001101000111111111011110110100012221221221222211111122111212121121212221121112221122111221221211122122111111111111111111111111", "positions_angstrom": [[4.288, 6.544, 12.001], [4.351, 6.326, 9.037], [2.448, 8.462, 8.188], [2.838, 4.144, 6.348], [7.627, 9.33, 5.49], [5.653, 1.527, 7.938], [5.184, 0.746, 9.232], [7.677, 0.293, 6.185], [6.146, 0.677, 6.618], [9.631, 2.252, 12.382], [3.542, 7.88, 12.588], [3.759, 6.186, 10.539], [3.481, 7.043, 15.154], [7.079, 5.138, 6.29], [3.453, 10.318, 13.513], [1.261, 4.443, 6.598], [1.07, 3.076, 10.503], [0.442, 7.311, 6.539], [8.325, 4.564, 17.169], [1.574, 8.473, 6.805], [0.241, 3.421, 5.797], [9.214, 2.897, 6.113], [6.937, 4.18, 11.063], [8.537, 1.519, 5.454], [8.112, 7.9, 6.12], [5.745, 7.101, 8.879], [7.882, 7.853, 7.741], [10.353, 6.924, 7.99], [9.318, 4.161, 9.974], [8.877, 10.166, 12.079], [0.245, 7.309, 9.561], [-0.234, 9.427, 11.564], [8.285, 5.026, 10.872], [0.637, 5.883, 10.287], [7.291, 6.694, 8.73], [4.309, 4.074, 7.027], [4.396, 9.726, 11.076], [4.347, 9.294, 12.618], [3.362, 9.729, 8.536], [4.557, 2.524, 7.339], [8.149, 4.062, 5.729], [8.451, 0.153, 7.603], [8.473, 1.536, 8.471], [9.805, 8.343, 10.406], [3.868, 0.086, 9.814], [7.405, 5.312, 7.882], [1.551, 8.264, 9.502], [3.285, 7.091, 8.102], [7.002, 2.208, 8.541], [9.685, 7.836, 5.686], [4.425, 5.844, 14.706], [7.32, 3.989, 18.383], [8.034, 6.456, 10.118], [4.026, 5.393, 13.124], [7.094, 1.533, 12.151], [8.615, 1.232, 11.628], [3.237, 1.462, 13.426], [8.843, 1.275, 10.016], [6.448, 7.91, 19.676], [4.376, 4.826, 8.461], [1.465, 1.592, 11.083], [5.858, 6.865, 11.882], [8.06, 3.9, 14.033], [0.403, 4.343, 9.713], [0.984, 4.418, 8.218], [2.81, 1.211, 10.229], [0.62, 0.223, 10.995], [9.368, 2.627, 7.711], [3.143, 1.968, 14.948], [7.318, 6.586, 5.556], [1.026, 5.926, 5.96], [5.529, 4.662, 6.101], [0.017, 9.716, 20.331], [2.838, 6.204, 22.6], [5.326, 0.958, 24.359], [2.838, 9.704, 22.602], [8.181, 0.871, 18.816], [5.368, 6.205, 22.402], [0.121, 6.2, 22.423], [2.043, 3.069, 19.925], [5.325, 4.456, 24.356], [2.526, 0.951, 24.42], [-0.514, 10.282, 18.38], [7.765, 7.952, 24.422], [0.08, 4.451, 24.379], [5.326, 7.961, 24.352], [8.095, 2.698, 22.608], [8.293, 1.278, 16.685], [5.367, 9.592, 20.281], [7.854, 3.015, 15.846], [0.619, 9.661, 15.569], [9.317, 7.998, 20.71], [-0.71, 4.503, 20.703], [5.367, 9.712, 22.398], [1.377, 6.202, 24.003], [1.865, 5.891, 19.728], [2.838, 7.628, 19.109], [4.574, 2.611, 16.228], [9.213, 0.949, 22.902], [0.037, 4.642, 16.991], [6.618, 9.703, 23.987], [1.281, 8.242, 20.155], [0.122, 9.703, 22.422], [3.886, 2.74, 18.14], [4.245, 4.618, 20.696], [1.377, 2.7, 24.002], [3.921, 9.544, 18.698], [9.21, 4.449, 22.905], [1.921, 4.676, 17.305], [6.618, 6.202, 23.989], [1.377, 9.702, 24.003], [8.095, 9.7, 22.606], [4.122, 7.855, 20.776], [7.506, 9.642, 17.703], [5.37, 2.701, 22.4], [0.087, 2.688, 20.218], [5.089, 0.614, 16.657], [9.319, 0.989, 20.641], [6.618, 2.699, 23.989], [2.525, 7.952, 24.419], [3.956, 4.454, 22.883], [3.113, 4.478, 18.915], [5.446, 6.194, 20.323], [0.122, 2.696, 22.42], [2.841, 2.703, 22.604], [0.002, 6.364, 20.237], [2.952, 1.292, 19.295], [6.191, 2.33, 14.879], [3.956, 7.956, 22.881], [3.958, 0.954, 22.882], [4.27, 6.213, 18.634], [0.081, 7.953, 24.38], [7.764, 4.449, 24.42], [6.306, 3.298, 17.306], [9.211, 7.952, 22.905], [4.137, 0.727, 20.731], [1.306, 0.744, 20.242], [7.895, 8.174, 15.331], [0.082, 0.953, 24.38], [7.768, 0.948, 24.421], [1.859, 1.815, 12.654], [8.095, 6.201, 22.61], [2.524, 4.453, 24.418], [6.063, 6.232, 14.607], [-0.442, 4.026, 13.534], [-0.566, 6.251, 18.278], [-0.526, 3.099, 15.515], [2.228, 8.026, 17.293], [7.162, 7.482, 13.436], [0.348, 0.768, 16.667], [7.938, 2.826, 19.262], [1.24, 7.669, 14.622], [3.618, 9.409, 16.524], [0.459, 8.6, 12.736], [4.434, 2.045, 12.518], [-0.094, 2.84, 18.223], [-0.016, 5.628, 15.138], [6.802, 9.989, 15.859], [6.893, 5.299, 19.193], [6.795, 0.308, 19.975], [2.226, 0.592, 17.484], [5.522, 8.5, 16.456], [5.794, 9.139, 13.417], [7.707, 7.317, 17.782], [4.409, 4.499, 15.573], [8.967, 5.498, 12.288], [6.127, 3.177, 12.776]]}, "run_times": ["melt and quench of 2 cells with the learned potential PET-MAD, 64 runs (167 atoms): 2,121 to 5,614 s each on 4 vCPUs (AMD EPYC, Intel Xeon).", "r²SCAN relaxation, 128 runs (167 atoms): 525 to 2,650 s each on 16 vCPUs (AMD EPYC, Intel Xeon).", "HSE06 single point, 4 runs (167 atoms): 605 to 1,013 s each on 16 vCPUs (AMD EPYC)."]}